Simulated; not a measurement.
{"formula": "MgZnSe2", "space_group": "P-4m2", "property": "a dopant's or impurity's charge states, levels and formation energy", "of": {"defect": "Cd on Zn's site"}, "series": ["Guests on Zn's site in MgZnSe2 (P-4m2)", "Cd on Zn's site in different crystals"], "results": {"r²SCAN+rVV10": {"method": {"name": "r²SCAN+rVV10 supercell at one k-point, searched from several starting structures in PBEsol, corrected for its size, and set against HSE06's band edges, with the energies of the states that are stable or nearly so from a larger supercell of 96 atoms", "program": "VASP 6.6.1 for the supercells and the alignment of the band edges, and our DFT code for the host's permittivities, gap in HSE06 and competing phases, with our own scripts for the search, the relaxations and the size correction", "known_error": "As it's run here, against 16 measured levels of s and p elements on a site (12 in Si or Ge), this method was 0.09 eV off on average, or 7% of the gap (34% at worst), where guessing mid-gap is 31% off. That passed our mark. It gave no value for 2 more. The tests of the method as it's run here weren't blind: the calculation, and our rules for which values count, were refined after results on those cases had been seen, though nothing was fitted to them. Formation energies were checked only for 8 interstitial 3d metals in Si, and were 0.43 eV (16%) from measured ones on average, and mostly too low.", "formation_energies": "They are VASP's, all lowered by 0.01 eV, which is our DFT code's difference from it on single points at a charge of 0, each with its own elements. That is because VASP's PAW files here are lighter."}, "values": {"host_band_gap_in_HSE06_eV": 2.94, "stable_charges": [0], "transition_levels": [], "formation_energy_with_fermi_level_at_valence_band_top_eV": {"+2": 0.76, "0": -0.03}, "formation_energy_with_fermi_level_in_mid_gap_eV": -0.03, "growth_for_these_energies": {"favours_the_defect": "most", "chemical_potentials_from_elements_at_0_K_eV": {"Cd": 0.0, "Zn": -0.2}, "in_equilibrium_with": ["the phases into which the crystal would decompose, in its place", "solid CdSe from the Materials Project", "solid ZnSe from the Materials Project"]}}, "bader_charges": {"method": "Bader's partition of r²SCAN+rVV10's density in our DFT code, on VASP's structures and spins, in units of e. They are usually much smaller than formal charges.", "by_the_cell's_charge": {"0": {"guest": 0.81, "atom_that_it_replaces": 0.85, "nearest_neighbours": [{"element": "Se", "count": 4, "mean_charge": -1.24, "in_the_perfect_crystal": -1.25}]}}}, "second_code": {"method": "Our DFT code repeated the stable states in r²SCAN+rVV10 as single points on VASP's structures and spins, with its own PAW files and its own energies of the elements. It then searched each for a lower electronic state, with the spin free and the atoms held. The structures, the band edges, any change in a larger supercell and any hydrogen-like estimate are taken from the first calculation, so those aren't checked.", "formation_energy_from_the_elements_in_mid_gap": {"VASP_eV": 0.18, "dft_eV": 0.17, "difference_as_percent": -5.5}, "search_by_charge": {"0": "It found no state more than 0.05 eV lower."}}}, "HSE06": {"method": {"name": "HSE06 supercell at one k-point, with the atoms relaxed from where r²SCAN+rVV10 left them after a search in PBEsol, and corrected for its size, with r²SCAN+rVV10's changes of energy in a larger supercell of 96 atoms", "program": "Our DFT code, after the semilocal runs in VASP 6.6.1, with our own scripts for the search, the relaxations and the size correction", "known_error": "As it's run here, against 18 measured levels of s and p elements on a site (13 in Si or Ge), this method was 0.08 eV off on average, or 9% of the gap (36% at worst), and mostly too high, where guessing mid-gap is 32% off. That passed our mark. The tests of the method as it's run here weren't blind: the calculation, and our rules for which values count, were refined after results on those cases had been seen, though nothing was fitted to them."}, "values": {"host_band_gap_eV": 2.94, "stable_charges": [0], "transition_levels": []}}, "DD-RSH-CAM": {"method": {"name": "DD-RSH-CAM supercell at one k-point, with the atoms relaxed from where r²SCAN+rVV10 left them after a search in PBEsol, and corrected for its size, with r²SCAN+rVV10's changes of energy in a larger supercell of 96 atoms", "program": "Our DFT code, after the semilocal runs in VASP 6.6.1, with our own scripts for the search, the relaxations and the size correction", "known_error": "As it's run here, against 16 measured levels of s and p elements on a site (13 in Si or Ge), this method was 0.10 eV off on average, or 10% of the gap (42% at worst), and mostly too high, where guessing mid-gap is 31% off. That passed our mark. It gave no value for 2 more. The tests of the method as it's run here weren't blind: the calculation, and our rules for which values count, were refined after results on those cases had been seen, though nothing was fitted to them."}, "values": {"host_band_gap_eV": 3.75, "stable_charges": [2, 0], "further_charges_may_be_stable": true, "transition_levels": [{"charges": "+2/0", "above_valence_band_eV": 0.07, "below_conduction_band_eV": 3.68}]}}}, "agreement": "The functionals r²SCAN+rVV10, HSE06 and DD-RSH-CAM disagree on whether this defect can turn positive (a donor level): in r²SCAN+rVV10 and HSE06 it is stable at a charge of 0; in DD-RSH-CAM at +2 and 0. A level counts here however deep it is, and needn't dope the crystal. Further charges may be stable in DD-RSH-CAM. No level has a value in two of them. These results aren't independent: the hybrids start from r²SCAN+rVV10's structures and spins, or from each other's, and try no other charge, and r²SCAN+rVV10 takes HSE06's band edges.", "formation_energy_from_the_elements_in_mid_gap": {"about": "The guest comes from its element at 0 K, and any atom that it replaces returns to its own, so no compound limits their chemical potentials. The Fermi level is in the middle of HSE06's gap, and each method has its own lowest charge there. The elements have r²SCAN's structures and magnetic orders in each method, but for weak moments and moves worth under 0.05 eV, and any change that r²SCAN found in a larger supercell is added in each. Unless it's noted otherwise, the r²SCAN and rev-vdW-DF2 values are VASP's, shifted by our DFT code's difference from it on single points in r²SCAN. The HSE06 value comes from the same code and supercells as its levels, with no dispersion forces. The rev-vdW-DF2 value comes from single points in VASP on r²SCAN's structures and spins, at each charge within 0.5 eV of the lowest in r²SCAN. HSE06's and rev-vdW-DF2's formation energies haven't been checked against measurements.", "r²SCAN+rVV10": {"program": "VASP, shifted towards our DFT code", "charge": 0, "energy_eV": 0.17}, "HSE06": {"program": "our DFT code", "charge": 0, "energy_eV": 0.32, "by_charge_with_fermi_level_at_valence_band_top_eV": {"0": 0.32}}, "rev-vdW-DF2": {"program": "VASP, shifted towards our DFT code", "charge": 0, "energy_eV": 0.3}, "agreement": {"on_the_sign": "they agree", "spread_eV": 0.15, "spread_as_percent_of_the_mean_size": 57}}, "explaining_quantities": {"about": "These are for the first supercell, and the charges that came out stable, except those whose energy is only an estimate. Each functional relaxes from the last one's structure, and stops once it's predicted to gain under 8 meV more (16 in r²SCAN, after its first step), so distances may be a few hundredths of an Å off its own minimum, or still the last one's. One k-point can split bonds that should be equal, by as much as 6% for a soft centre in a narrow gap, and so a splitting of that size doesn't show a real distortion. A guest's move off its site may be false too. Orbitals are Kohn–Sham ones at the supercell's one k-point, which misses the band edges, and count from that functional's own valence-band top with no correction for the cell's charge, so they aren't transition levels. The nearest atoms needn't all be bonded.", "host_band_edges_on_r²SCAN+rVV10's_structure_with_the_mean_potentials_aligned": {"r²SCAN+rVV10": {"valence_band_top_eV": 0.0, "conduction_band_bottom_eV": 2.42}, "HSE06": {"valence_band_top_eV": -0.35, "conduction_band_bottom_eV": 2.6}}, "host_static_permittivity_in_r²SCAN_principal_values": [7.8, 8.1, 8.1], "r²SCAN+rVV10": {"moments_and_shares": "within VASP's atomic spheres", "nearest_atoms_of_the_replaced_atom_Å": {"Se": [2.47, 2.47, 2.47, 2.47]}, "by_charge": {"0": {"no_atom_moved_in_this_functional": true, "nearest_atoms_Å": {"Se": [2.63, 2.63, 2.63, 2.63]}, "guest_off_its_site_Å": 0.01, "largest_move_of_a_host_atom_Å": 0.17, "the_cell's_moment_μB": 0, "highest_filled_orbital": {"eV": -0.21, "percent_on_the_guest": 2}, "lowest_empty_orbital": {"eV": 3.39, "percent_on_the_guest": 4}}}}, "HSE06": {"moments_and_shares": "Hirshfeld's and Voronoi's, in our DFT code", "nearest_atoms_of_the_replaced_atom_Å": {"Se": [2.47, 2.47, 2.47, 2.47]}, "by_charge": {"0": {"nearest_atoms_Å": {"Se": [2.61, 2.61, 2.61, 2.61]}, "guest_off_its_site_Å": 0.01, "largest_move_of_a_host_atom_Å": 0.15, "the_cell's_moment_μB": 0, "highest_filled_orbital": {"eV": -0.23, "percent_on_the_guest": 2}, "lowest_empty_orbital": {"eV": 3.98, "percent_on_the_guest": 4}}}}, "DD-RSH-CAM": {"moments_and_shares": "Hirshfeld's and Voronoi's, in our DFT code", "nearest_atoms_of_the_replaced_atom_Å": {"Se": [2.48, 2.48, 2.48, 2.48]}, "by_charge": {"+2": {"nearest_atoms_Å": {"Se": [2.51, 2.51, 2.73, 2.75]}, "guest_off_its_site_Å": 0.73, "largest_move_of_a_host_atom_Å": 0.93, "the_cell's_moment_μB": 0, "highest_filled_orbital": {"eV": -0.3, "percent_on_the_guest": 0}, "lowest_empty_orbital": {"eV": 3.19, "percent_on_the_guest": 1}}, "0": {"nearest_atoms_Å": {"Se": [2.61, 2.61, 2.61, 2.61]}, "guest_off_its_site_Å": 0.01, "largest_move_of_a_host_atom_Å": 0.14, "the_cell's_moment_μB": 0, "highest_filled_orbital": {"eV": -0.23, "percent_on_the_guest": 2}, "lowest_empty_orbital": {"eV": 4.79, "percent_on_the_guest": 4}}}}}, "structure": {"host": {"relaxed_in": "r²SCAN+rVV10", "relaxed_by": "our DFT code", "cell": {"a": 4.081, "c": 5.816}, "sites": [["Mg", "1a", 0, 0, 0], ["Zn", "1c", 0.5, 0.5, 0.5], ["Se", "2g", 0, 0.5, 0.2628]], "starting_structure": "an ordered model of a disordered alloy, made by putting other elements into a structure from the Materials Project or the Crystallography Open Database and relaxing it with the learned potential PET-OMat"}, "defect_in_r²SCAN+rVV10": {"supercell_vectors_Å": [[-4.081, -8.161, -5.816], [4.081, -8.161, 5.816], [-8.161, 4.081, 5.816]], "the_16_nearest_atoms_from_the_guest_by_charge_Å": {"0": [["Se", -2.18, 0.0, -1.47], ["Se", 2.18, 0.0, -1.47], ["Se", 0.0, 2.17, 1.49], ["Se", 0.0, -2.16, 1.5], ["Zn", 0.01, -4.11, 0.02], ["Zn", -0.01, 4.12, 0.01], ["Mg", 2.05, -2.07, -2.93], ["Zn", 4.13, 0.01, 0.02], ["Mg", 2.05, 2.07, -2.93], ["Zn", -4.13, -0.01, 0.0], ["Mg", -2.07, 2.06, -2.93], ["Mg", -2.07, -2.06, -2.93], ["Mg", 2.06, -2.05, 2.95], ["Mg", 2.06, 2.06, 2.95], ["Mg", -2.07, 2.06, 2.94], ["Mg", -2.07, -2.05, 2.95]]}}}, "notes": {"on all the methods": ["Charges from +2 to −2 were calculated, in a supercell of 48 atoms whose images lie 10.8 Å apart. There, at one mean-value k-point, away from Γ, VASP relaxed 23 defect structures with PBEsol, and then, with r²SCAN+rVV10, the best at each charge that the defect held. A relaxation stops, often at its first step in the second functional, once it is predicted to gain under 4 meV more in the first or 8 meV in the second (16 after its first step), and that gain is counted. One that runs out of steps may have up to 50 meV left. The size correction (after Kumagai and Oba) uses a static permittivity of 7.8 to 8.1 by axis. Of the structures in PBEsol, 4 began from random distortions, at a charge of 0. Where PBEsol left other forms near the best there, the lowest few were relaxed in r²SCAN+rVV10 too. Last, one in PBEsol began from the best structure of a nearby charge. That stage found no clearly lower state that is counted.", "An electron that might trap itself beside it wasn't sought.", "Only the nearest neighbours are listed, so longer bonds may be left out.", "Every value leaves out spin–orbit coupling, which in r²SCAN+rVV10 narrows the host's gap by 0.12 eV (5%).", "The host was relaxed with its symmetry kept. On a coarser k-mesh that both codes took, VASP's gap with the supercell's PAW files differs from our DFT code's in HSE06 by −0.015 eV (−0.5%), and in DD-RSH-CAM by −0.023 eV (−0.6%).", "DD-RSH-CAM's share of exact exchange comes from the electronic permittivity in r²SCAN, and wasn't made self-consistent. Fitted to the screening in the random-phase approximation on r²SCAN's bands, its inverse range is 1.19 Å⁻¹.", "The search can still miss a lower structure. In 91 settled defects of a random sample, twelve further random starting structures at each charge that they held lowered the least energy at some Fermi level by over 0.1 eV in 11, in r²SCAN's first supercell. The median of those falls was 0.4 eV (17% of the gap), and the largest 1.9 eV. Counting unstable charges too, 27 of 424 states fell by over 0.1 eV. This record's values include no such further random structures.", "To scale any error here, 0.1 eV is 3.4% of this crystal's gap in HSE06. The tests and other runs of ours that the methods' notes cite mostly used earlier builds of the programs."], "on r²SCAN+rVV10": ["Aligned by the mean electrostatic potential, HSE06's valence-band top lies 0.35 eV below r²SCAN+rVV10's, and its conduction-band bottom 0.18 eV above r²SCAN+rVV10's, whose gap is 2.42 eV with the supercell's settings. Unless it is said below, a deep level stays put while those edges move, so its depth changes by that edge's shift.", "With r²SCAN+rVV10, VASP also relaxed the states that are stable or nearly so in a larger supercell, of 96 atoms whose images lie 14.2 Å apart, and corrected them likewise. That changed their energies by −0.01 eV at 0. The results include those changes, while the structures are the first cell's. Any other charge takes the change of the nearest one that was repeated. Counting from the valence-band top, the first cell alone gave no level in the gap.", "The defect is neutral at every Fermi level, with no level in the gap. No positive state was found to be stable in the gap (though the crossing (+2/0) lies only 0.40 eV inside the valence band).", "At a charge of 0, it has 4 Se at 2.63 Å, where Zn had 4 Se at 2.46 Å.", "At a charge of +2 it or the atoms near it can rearrange, but the best such structure that was found misses being stable by 0.79 eV where it comes nearest: it has 4 Se at 2.52 to 2.77 Å, where Zn had 4 Se at 2.46 Å, and lies 0.7 Å off the site, and 2 Se atoms have moved 0.9 Å off their sites, and two Se have formed a bond of 2.43 Å.", "These energies put the crystal 29 meV per atom above its competing phases of other formulas, which is within the functional's error, so it is taken as level with them, which narrows the chemical potentials' range or fixes them.", "When neutral it costs about nothing, so it mixes freely with the host.", "HSE06 often makes so wide a gap too narrow, by a few tenths of an eV or, in the widest, by over 2 eV, so levels may lie further from one edge or both than is given, and one just inside the true gap may be missed. The edges' error also passes into the formation energies of charged states, and of those with a shallow or localised carrier.", "The chemical potentials rest on energies at 0 K in r²SCAN+rVV10, by our DFT code, of the elements, the host and any competing phases, each relaxed within its symmetry and searched for lower magnetic states in small cells. Those phases were picked from lists of known and predicted crystals by earlier calculations and learned potentials' estimates, so one may have been missed. Unmeasured cells that seem to be only the host with a little of the guest weren't counted.", "The formation energy depends only on the difference between the two chemical potentials, and other pairs may give the same."], "on HSE06": ["Our DFT code then relaxed the perfect cell and two of the defect's structures in HSE06, on the same lattice but without dispersion forces. The perfect cell's atoms moved by up to 0.01 Å, which gained 0.00 eV, and the defect's structures were given the same moves beforehand. The valence-band top and the gap of 2.94 eV are HSE06's by our DFT code for the crystal's own cell, whose atoms were relaxed likewise, but on a k-mesh and with its symmetry kept. That hardly changed the gap.", "At each structure's end our DFT code searched for a lower electronic state, with the net spin free. The atoms were held in that search, so it can miss a state that is lower only once they have moved. For the states that count it found none more than 0.03 eV lower.", "With r²SCAN+rVV10, VASP also relaxed the states that are stable or nearly so in a larger supercell, of 96 atoms whose images lie 14.2 Å apart, and corrected them likewise. That changed their energies by −0.01 eV at 0. HSE06 wasn't run in that cell, and its energies at those charges are given the same changes. Any other charge takes the change of the nearest one that was repeated.", "The defect is neutral at every Fermi level, with no level found in the gap. No positive state was found to be stable in the gap (though the crossing (+2/0) lies only 0.28 eV inside the valence band). No negative state was found to be stable in the gap.", "Counting from the valence-band top, the study from r²SCAN+rVV10's energies, in the same gap, has no level in the gap.", "At a charge of 0, it has 4 Se at 2.61 Å, where Zn had 4 Se at 2.47 Å.", "At a charge of +2 it can rearrange, but the best such structure that was found misses being stable by 0.56 eV where it comes nearest: it has 4 Se at 2.49 to 2.75 Å, where Zn had 4 Se at 2.47 Å, and lies 0.7 Å off the site, and 2 Se atoms have moved 0.9 Å off their sites, and two Se have formed a bond of 2.39 Å.", "The defect's own relaxation in HSE06 gained 0.01 eV at +2 and 0.00 eV at 0.", "HSE06 often makes so wide a gap too narrow, by a few tenths of an eV or, in the widest, by over 2 eV, so levels may lie further from one edge or both than is given, and one just inside the true gap may be missed."], "on DD-RSH-CAM": ["Our DFT code then relaxed the perfect cell and two of the defect's structures in DD-RSH-CAM, on the same lattice but without dispersion forces. The perfect cell's atoms moved by up to 0.02 Å, which gained 0.04 eV, and the defect's structures were given the same moves beforehand. The valence-band top and the gap of 3.75 eV are DD-RSH-CAM's by our DFT code for the crystal's own cell, whose atoms were relaxed likewise, but on a k-mesh and with its symmetry kept. That widened the gap by 0.01 eV. DD-RSH-CAM's share of exact exchange falls from 100% at short range to 19% at long range, which is the inverse of the crystal's electronic permittivity, and is half way between at 0.4 Å.", "At each structure's end our DFT code searched for a lower electronic state, with the net spin free. The atoms were held in that search, so it can miss a state that is lower only once they have moved. For the states that count it found none more than 0.03 eV lower.", "With r²SCAN+rVV10, VASP also relaxed the states that are stable or nearly so in a larger supercell, of 96 atoms whose images lie 14.2 Å apart, and corrected them likewise. That changed their energies by −0.01 eV at 0. DD-RSH-CAM wasn't run in that cell, and its energies at those charges are given the same changes. Any other charge takes the change of the nearest one that was repeated.", "As the Fermi level rises through the gap, the defect's charge goes from +2 to 0. (+2/0) lies 0.07 eV above the valence-band top and 3.68 eV below the conduction-band bottom. It takes more than one electron at once, and there the charge +1 lies at most 0.07 eV higher (which is what a free hole adds to the charge of 0), so the size of any negative U isn't known. No negative state was found to be stable in the gap.", "Counting from the valence-band top, the study from r²SCAN+rVV10's energies, in HSE06's gap of 2.9 eV, has no level in the gap.", "At a charge of 0, it has 4 Se at 2.61 Å, where Zn had 4 Se at 2.47 Å. At a charge of +2, it has 4 Se at 2.51 to 2.75 Å, where Zn had 4 Se at 2.47 Å, and lies 0.7 Å off the site, and 2 Se atoms have moved 0.9 Å off their sites, and two Se have formed a bond of 2.39 Å.", "The defect's own relaxation in DD-RSH-CAM gained 0.02 eV at +2 and 0.01 eV at 0.", "That near the valence-band top, and at so high a charge, (+2/0) may not lie in the gap at all, given the error of the correction for the cell's size.", "This Cd has no valence electron left to give once the defect's charge is 0, so at +2 the further holes are on the host's atoms."]}, "run_times": ["HSE06 single point, with a search for lower states, in our DFT code (48 atoms): 129 s on 8 vCPUs (AMD EPYC).", "HSE06 relaxation, with a search for lower states, in our DFT code, 3 runs (48 atoms): 86 to 185 s each on 8 vCPUs (AMD EPYC).", "HSE06 band edges of the host in our DFT code (4 atoms): 5 s on 16 vCPUs (AMD EPYC).", "HSE06 relaxation of the host's own cell in our DFT code (4 atoms): 27 s on 8 vCPUs (Intel Xeon).", "HSE06 band edges of the host in our DFT code (4 atoms): 19 s on 8 vCPUs (Intel Xeon).", "DD-RSH-CAM single point, with a search for lower states, in our DFT code (48 atoms): 221 s on 8 vCPUs (AMD EPYC).", "DD-RSH-CAM relaxation, with a search for lower states, in our DFT code, 3 runs (48 atoms): 173 to 318 s each on 8 vCPUs (AMD EPYC, Intel Xeon).", "DD-RSH-CAM band edges of the host in our DFT code (4 atoms): 6 s on 16 vCPUs (AMD EPYC).", "DD-RSH-CAM relaxation of the host's own cell in our DFT code (4 atoms): 16 s on 8 vCPUs (Intel Xeon).", "DD-RSH-CAM band edges of the host in our DFT code (4 atoms): 14 s on 8 vCPUs (Intel Xeon).", "HSE06 single point of a reference in our DFT code, 2 runs (2 atoms): 15 to 17 s each on 8 vCPUs (AMD EPYC).", "r²SCAN+rVV10 single point, with a search for lower states, in our DFT code, 2 runs (48 atoms): 41 to 78 s each on 8 vCPUs (AMD EPYC, Intel Xeon).", "r²SCAN+rVV10 single point of a reference in our DFT code, 2 runs (2 atoms): 4 s each on 8 vCPUs (AMD EPYC)."]}